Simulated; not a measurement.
{"formula": "Li4Ni3Mn(PO4)4", "space_group": "Pm", "property": "orbital make-up of the electronic states", "method": {"name": "r²SCAN+U (U = 2.4 eV on Ni and 1.7 eV on Mn), with Löwdin's projections of the states", "program": "our DFT code", "known_error": "In our tests on eleven compounds of Cr to Ni, VASP's U, which acts on other orbitals than our DFT code's, gave the d states 1 to 9 points more of the valence edge, in one made the lowest empty state another band's, and moved the d states' centre up by up to 0.4 eV and the anion's p down by up to 0.6 in the five where those were compared, while another choice of orbitals often changes a share by 10 to 60% of itself."}, "notes": ["Our DFT code projects the states on free atoms' orbitals, made orthogonal by Löwdin's method, and our own script averages over energy, so counts and shares are approximate.", "A shell's centre is the mean energy of the middle 80% of its filled states, over all its element's atoms, and its marks are the means around their 10% and 90% points. Its count includes its share of the bonds, so a formally empty shell has one too.", "What a shell has below the lowest energy that is counted, as in the 2s bands of N, O and F, is left out, so its count can be short.", "Energies are from the valence-band top, and states are counted down to −12 eV. A shell may have gaps between its marks, so its centre is a mean and needn't be a level. Weight in a distant band can pull a mark far out, and the centre too.", "The U lowers the filled states of the shell that it acts on and raises the empty ones, so these figures depend on its size.", "The shares of the highest filled and the lowest empty state are means over any states that are degenerate with them. Those within 0.3 eV can differ, since a flatter band nearby can outweigh that state.", "The rest of the states lies in shells that aren't named, such as most elements' outer s, or in no orbital, as between the atoms. Most metals' empty p shells aren't projected on, so their neighbours' counts and shares take in part of that weight.", "The remaining notes are on the crystal's structure and ground state.", "In our tests on oxides, the gap in r²SCAN with a U missed measured ones by 0.5 eV on average, and was about as often too wide as too narrow.", "r²SCAN+U can choose the wrong magnetic order, or give one to a crystal that really has none."], "structure": {"cell": {"a": 4.691, "b": 5.914, "c": 10.142, "beta": 89.95}, "sites": [["Li", "2c", 0, 0.249, 0], ["Li", "2c", 0.4959, 0.2508, 0.4917], ["Ni", "1a", 0.0158, 0, 0.7177], ["Ni", "1a", 0.48, 0, 0.2224], ["Ni", "1b", 0.9768, 0.5, 0.272], ["Mn", "1b", 0.5186, 0.5, 0.773], ["P", "1a", 0.5874, 0, 0.9037], ["P", "1a", 0.9133, 0, 0.4019], ["P", "1b", 0.0782, 0.5, 0.582], ["P", "1b", 0.4122, 0.5, 0.0949], ["O", "1a", 0.238, 0, 0.3967], ["O", "1a", 0.2631, 0, 0.8947], ["O", "1a", 0.6997, 0, 0.0466], ["O", "1a", 0.7923, 0, 0.5434], ["O", "1b", 0.2046, 0.5, 0.4414], ["O", "1b", 0.2903, 0.5, 0.954], ["O", "1b", 0.7372, 0.5, 0.0977], ["O", "1b", 0.7543, 0.5, 0.5844], ["O", "2c", 0.2125, 0.2921, 0.6534], ["O", "2c", 0.2736, 0.2924, 0.165], ["O", "2c", 0.7315, 0.2042, 0.8332], ["O", "2c", 0.7733, 0.2062, 0.3305]], "relaxed_in": "r²SCAN+U (U = 2.4 eV on Ni and 1.7 eV on Mn)", "starting_structure": "a calculated one from the Materials Project"}, "values": {"filled_shells": {"Ni 3d": {"electrons_per_atom": 8.2, "centre_eV": -3.41, "lower_mark_eV": -6.0, "upper_mark_eV": -1.7}, "Mn 3d": {"electrons_per_atom": 5.2, "centre_eV": -1.98, "lower_mark_eV": -5.0, "upper_mark_eV": -0.1}, "P 3p": {"electrons_per_atom": 1.1, "centre_eV": -6.51, "lower_mark_eV": -7.5, "upper_mark_eV": -3.9}, "O 2p": {"electrons_per_atom": 5.1, "centre_eV": -4.27, "lower_mark_eV": -7.5, "upper_mark_eV": -1.8}}, "shares_within_0.3_eV_of_the_valence_band_top_percent": {"Mn 3d": 57, "O 2p": 36, "Ni 3d": 2, "P 3p": 1, "the rest": 4}, "shares_within_0.3_eV_of_the_conduction_band_bottom_percent": {"Ni 3d": 87, "O 2p": 8, "P 3p": 1, "the rest": 4}, "shares_of_the_highest_filled_state_percent": {"Mn 3d": 59, "O 2p": 36, "Ni 3d": 1, "the rest": 4}, "shares_of_the_lowest_empty_state_percent": {"Ni 3d": 88, "O 2p": 6, "P 3p": 2, "the rest": 5}, "other_spins_edge_below_the_valence_band_top_eV": 1.25, "other_spins_edge_above_the_conduction_band_bottom_eV": 0.05, "top_and_bottom_have_opposite_spins": false}, "ground_state": {"method": "r²SCAN+U", "program": "our DFT code", "energy_above_hull_meV_per_atom": 4, "magnetic_order": "ferrimagnetic"}, "run_times": {"this_property": ["Our DFT code, r²SCAN+U single point with density of states (28 atoms, 90 k-points, 720-point k-mesh for the density of states, spin-polarised): 2.4 min on 16 vCPUs (AMD EPYC)."]}}